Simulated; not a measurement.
{"formula": "PaPdPN", "space_group": "P4/nmm", "property": "electric field gradients and quadrupole couplings", "method": {"name": "r²SCAN", "program": "dft", "known_error": "In our tests on 74 crystals, none a known magnet or with a U, 83 quadrupole couplings lay typically 10% from the measured ones, but small ones can be far off, and in four salts with nearly degenerate d orbitals Fe's Mössbauer splittings were mostly 1.6 to 3 times too large."}, "notes": ["The gradients are for atoms at rest. Vzz is the tensor's principal value of largest size. A coupling is the size of eQVzz/h, for the isotope's tabulated quadrupole moment Q (Stone, IAEA, INDC(NDS)-0833, 2021).", "Spin–orbit coupling is left out, which can move the gradients at and beside Pa. In our tests it moved some heavy elements' by next to nothing, and Bi's in Bi₂Se₃ by over half.", "The gradients are those of the magnetic state, whose order, uneven filling of the orbitals or slight distortion can give a site a gradient or an asymmetry that the structure's symmetry forbids. Where it makes a site's atoms differ, the largest is given. An NQR line leaves out the hyperfine field of that order, which would split it.", "The remaining notes are on the crystal's structure and ground state.", "Few compounds of Pa have been made, so a missing competing phase is likelier than usual.", "DFT can miss strong correlation in the 5f bands of protactinium, so the real states at the Fermi level may be quite different."], "caution": "Some of these results are doubtful; see the notes after them.", "structure": {"origin_choice": 2, "cell": {"a": 3.925, "c": 8.118}, "sites": [["Pa", "2c", 0.25, 0.25, 0.3539], ["Pd", "2a", 0.75, 0.25, 0], ["P", "2c", 0.25, 0.25, 0.8222], ["N", "2b", 0.75, 0.25, 0.5]], "relaxed_in": "r²SCAN", "starting_structure": "a calculated one from the Alexandria database"}, "values": {"sites": {"Pa": {"Vzz_1e21_V_per_m2": null}, "Pd": {"Vzz_1e21_V_per_m2": null}, "P": {"Vzz_1e21_V_per_m2": 0.71, "asymmetry": 0.0}, "N": {"Vzz_1e21_V_per_m2": 0.46, "asymmetry": 0.0, "Vzz_axis": "along c", "isotope": "14N", "quadrupole_coupling_size_MHz": 0.229, "highest_NQR_line_MHz": 0.172}}}, "ground_state": {"method": "r²SCAN", "program": "dft", "energy_above_hull_meV_per_atom": 3, "magnetic_order": "antiferromagnetic", "kind_of_order_is_decided_in_this_method": false}, "notes_on_the_results": {"notes": ["In 10²¹ V/m², Vzz comes out as +21.6 (asymmetry 0.00) at Pa. That isn't given as a value, since the f shell may be partly filled, and this calculation can't be relied on for which of its orbitals are filled.", "In 10²¹ V/m², Vzz comes out as +4.47 (asymmetry 0.00) at Pd. That isn't given as a value, since it's what is left of large parts that cancel, on which our codes have disagreed.", "By Löwdin's projections, N's p orbital along the axis of Vzz holds 1.31 electrons, and the two across it 1.31 each on average. These counts move charge from anions to cations, so they compare only between sites with like neighbours, and to about 0.03 electron. In our tests an imbalance of under 0.2 electron followed the gradient poorly.", "At P, a coarser mesh of k-points may change the gradient by up to a quarter, or by 0.04 × 10²¹ V/m² where it is small.", "The remaining notes are on the crystal's structure and ground state.", "The magnetic order is undecided, since the lowest states are too close to rank with confidence. DFT often gives a metal weak moments that the real one lacks, so this one's may not be real."]}, "run_times": {"this_property": ["r²SCAN single point with electric field gradients, 2 runs (16 atoms, spin-polarised): 54 s (507 k-points) and 74 s (768 k-points) on 16 vCPUs (Intel Xeon).", "r²SCAN single point (16 atoms, 392 k-points, spin-polarised): 45 s on 16 vCPUs (Intel Xeon).", "Together these used 46 vCPU-minutes."]}}